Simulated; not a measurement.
{"formula": "WFe2Ni9", "space_group": "P4/mmm", "property": "Bader charges", "method": {"name": "r²SCAN, with Bader's analysis of the density", "program": "our DFT code", "known_error": "In our tests on over 100 crystals, our DFT code's and VASP's mean charges of an element differed by 0.01 e in the median, and by about 0.3 e at most, in perchlorates, where our DFT code's match a calculation with all the electrons."}, "notes": ["Sites are numbered by element in the order of the structure's list, and are given only where an element's atoms differ by 0.05 e or more.", "A Bader charge is not an oxidation state: in a salt it's usually smaller, and in an alloy it also counts how the atoms share the space.", "Our own script averages the atoms' charges, and gives any maximum of the density on a bond between two like atoms of a non-metal or metalloid to those atoms.", "Electrons between the atoms, as in an electride, count as an atom's unless the density has a maximum there.", "The values leave out spin–orbit coupling.", "The remaining notes are on the crystal's structure and ground state.", "r²SCAN puts the magnetic metals Cr, Fe and Co too low in energy beside many of their compounds, so one that has been made can seem unstable, most of all where that element is among its competing phases.", "r²SCAN can give a metal moments that are too large, or that the real one lacks, and can choose the wrong order."], "caution": "The crystal's structure or ground state is in some doubt; see the notes after the results.", "values": {"mean_charges_e": {"W": 0.84, "Fe": 0.53, "Ni": -0.21}, "charges_of_unlike_sites_e": {"Ni1": -0.28, "Ni2": -0.19, "Ni3": -0.17, "Ni4": -0.22}, "mean_basin_volumes_Å3": {"W": 13.2, "Fe": 10.3, "Ni": 11.1}}, "structure": {"cell": {"a": 3.548, "c": 10.606}, "sites": [["W", "1a", 0, 0, 0], ["Fe", "2g", 0, 0, 0.3395], ["Ni", "1c", 0.5, 0.5, 0], ["Ni", "2e", 0, 0.5, 0.5], ["Ni", "2h", 0.5, 0.5, 0.3346], ["Ni", "4i", 0, 0.5, 0.1688]], "relaxed_in": "r²SCAN", "starting_structure": "a calculated one from the Alexandria database"}, "ground_state": {"method": "r²SCAN", "program": "our DFT code", "energy_above_hull_meV_per_atom": 43, "magnetic_order": "antiferromagnetic", "kind_of_order_is_decided_in_this_method": false}, "notes_on_the_results": {"notes": ["The remaining notes are on the crystal's structure and ground state.", "The magnetic order is undecided, since the lowest states are too close to rank with confidence."]}, "run_times": {"this_property": ["Our DFT code, r²SCAN single point with Bader charges (24 atoms, 392 k-points, spin-polarised): 90 s on 16 vCPUs (AMD EPYC)."]}}